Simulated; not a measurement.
{"formula": "La2AuZn4Si3", "space_group": "P-4m2", "property": "electric field gradients and quadrupole couplings", "method": {"name": "r²SCAN", "program": "dft", "known_error": "These runs use's own PAW data, which differ from the ground state's."}, "notes": ["The gradients are for atoms at rest. Vzz is the tensor's principal value of largest size. A coupling is the size of eQVzz/h, for the isotope's tabulated quadrupole moment Q (Stone, IAEA, INDC(NDS)-0833, 2021). A site's number counts its element's sites in the structure's order.", "Spin–orbit coupling is left out, which can move the gradients at and beside Au. In our tests it moved some heavy elements' by next to nothing, and Bi's in Bi₂Se₃ by over half."], "caution": "Some of these results are doubtful; see the notes after them.", "structure": {"cell": {"a": 4.265, "c": 10.434}, "sites": [["La", "2g", 0, 0.5, 0.2525], ["Au", "1a", 0, 0, 0], ["Zn", "1c", 0.5, 0.5, 0.5], ["Zn", "1d", 0, 0, 0.5], ["Zn", "2g", 0, 0.5, 0.8654], ["Si", "1b", 0.5, 0.5, 0], ["Si", "2g", 0, 0.5, 0.6331]], "relaxed_in": "r²SCAN", "starting_structure": "a calculated one from the Alexandria database"}, "values": {"sites": {"La": {"Vzz_1e21_V_per_m2": -5.19, "asymmetry": 0.65, "isotope": "139La", "quadrupole_coupling_size_MHz": 25.9, "highest_NQR_line_MHz": 5.3}, "Au": {"Vzz_1e21_V_per_m2": -22.9, "asymmetry": 0.0, "Vzz_axis": "along c", "isotope": "197Au", "quadrupole_coupling_size_MHz": 303, "highest_NQR_line_MHz": 152}, "Zn1": {"Vzz_1e21_V_per_m2": -2.94, "asymmetry": 0.0, "isotope": "67Zn", "quadrupole_coupling_size_MHz": 8.68, "highest_NQR_line_MHz": 2.61}, "Zn2": {"Vzz_1e21_V_per_m2": -3.2, "asymmetry": 0.0, "isotope": "67Zn", "quadrupole_coupling_size_MHz": 9.45, "highest_NQR_line_MHz": 2.83}, "Zn3": {"Vzz_1e21_V_per_m2": 2.69, "asymmetry": 0.76, "isotope": "67Zn", "quadrupole_coupling_size_MHz": 7.95, "highest_NQR_line_MHz": 2.19}, "Si1": {"Vzz_1e21_V_per_m2": -4.21, "asymmetry": 0.0}, "Si2": {"Vzz_1e21_V_per_m2": 0.93, "asymmetry": 0.44}}}, "ground_state": {"method": "r²SCAN", "program": "dft", "energy_above_hull_meV_per_atom": 49, "magnetic_order": "none"}, "notes_on_the_results": {"notes": ["By Löwdin's projections in the DFT code, Au's d orbitals hold 9.65 electrons, and dxy + dx²−y² − (dxz + dyz)/2 − dz² is +0.02, with z along the axis of Vzz. These counts move charge from anions to cations, so they compare only between sites with like neighbours, and to about 0.03 electron. A positive imbalance makes Vzz more positive, but uneven p orbitals, which aren't counted, often outweigh it.", "The gradient at Au is less sure than the known error says. Those of linear gold(I) were 11 to 38% too small, and those of square-planar gold(III) up to 1.9 mm/s off, most of all where the measured one is near zero.", "At La, Zn1, Zn2, Zn3, Si1 and Si2, a coarser mesh of k-points may change the gradient by up to a quarter, or by 0.04 × 10²¹ V/m² where it is small."]}, "run_times": {"this_property": ["r²SCAN single point with electric field gradients (10 atoms, 2,250 k-points): 3.8 min on 4 vCPUs (Intel Xeon).", "r²SCAN single point with electric field gradients on a coarser k-mesh as a check (10 atoms, 968 k-points): 75 s on 4 vCPUs (Intel Xeon).", "r²SCAN single point (10 atoms, 486 k-points): 57 s on 4 vCPUs (Intel Xeon).", "Together these used 24 vCPU-minutes."]}}